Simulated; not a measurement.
{"formula": "Na2CaNiF6", "space_group": "P2_1/c", "property": "relaxed structure and formation energy", "method": {"name": "r²SCAN+U (U = 2.4 eV on Ni)", "program": "dft", "known_error": "On oxides and halides with a U in our tests, it missed measured formation enthalpies by 0.03 eV per atom and volumes by 1% on average. Its competing phases and elements may have used any of our builds. Put on one zero, their energies agreed within 0.13 meV per atom in nine of ten, but about one magnetic run in fifty ended in another state."}, "notes": ["A learned potential took the relaxation's first steps, and DFT finished it. No distortion of lower symmetry was looked for, except any that an order of spins or orbitals brings, so the crystal may be unstable against one.", "The hull is built from a list of measured and predicted phases of these elements, in the same method. Most of those were relaxed by a learned potential and then loosely by DFT, which in a few left the potential's cell as it was.", "The energies of the metals with a U, and of O₂, F₂ and Cl₂, each have a shift that is fitted to measured formation enthalpies.", "In our tests on fluorides of Cr and Co, the method favoured the metal's higher valence by about 0.2 eV per metal atom, which bears on the energy above the hull.", "A label such as F1 counts that element's sites, in the structure's order.", "The formation energy is relative to bcc Na, fcc Ca, Ni's fitted energy and F₂'s fitted energy.", "Our list of phases has no other structure of this formula, so none was compared.", "In our tests on five chlorides and bromides, the gap in r²SCAN with a U was up to 1.5 eV too narrow. We have tested no fluoride, whose gap may be several eV too narrow.", "r²SCAN+U can choose the wrong magnetic order, or give one to a crystal that really has none."], "caution": "Some of these results are doubtful; see the notes after them.", "values": {"formation_energy_eV_per_atom": -3.134, "energy_above_hull_meV_per_atom": 42, "band_gap_eV": 5.49, "gap_is_direct": true, "least_direct_gap_eV": 5.49, "density_g_per_cm3": 3.39, "volume_Å3_per_atom": 12.69, "magnetic_order": "ferromagnetic", "kind_of_order_is_decided_in_this_method": false, "net_moment_μB_per_formula_unit": 2.0, "dimensions_of_bonding": 3, "is_polar": false, "nearest_neighbours_Å": {"Ni–F": 1.99, "Ca–F": 2.21, "Na–F": 2.28}, "neighbours": {"Na": "8 F at 2.28 to 2.91 Å [1 more F at 3.41 Å]", "Ca": "6 F (2 at 2.21, 2 at 2.24 and 2 at 2.25 Å) [CaF₆ octahedron, angles 85 to 95°]", "Ni": "6 F (2 at 1.99, 2 at 2.02 and 2 at 2.03 Å) [NiF₆ octahedron]", "F1": "1 Ni at 2.03 Å, 1 Ca at 2.25 Å and 2 Na at 2.28 and 2.34 Å", "F2": "1 Ni at 1.99 Å, 1 Ca at 2.21 Å and 3 Na (1 at 2.28, 1 at 2.62 and 1 at 2.86 Å)", "F3": "1 Ni at 2.02 Å, 1 Ca at 2.24 Å and 3 Na (1 at 2.29, 1 at 2.56 and 1 at 2.91 Å)"}, "shortest_distances_of_other_pairs_Å": {"Na–Ca": 3.22, "Na–Ni": 3.23, "Na–Na": 3.85, "Ca–Ni": 3.99}, "lowest_mixture_of_other_formulas": [{"formula": "NaNiF3", "space_group": "Pnma", "share_of_atoms": 0.4, "formation_energy_eV_per_atom": -2.61, "structure_is_from": "the Materials Project"}, {"formula": "CaF2", "space_group": "Fm-3m", "share_of_atoms": 0.3, "formation_energy_eV_per_atom": -4.259, "structure_is_from": "the Materials Project"}, {"formula": "Na6NiF8", "space_group": "Fm-3m", "share_of_atoms": 0.3, "formation_energy_eV_per_atom": -2.846, "structure_is_from": "Alexandria"}], "energy_above_that_mixture_meV_per_atom": 42}, "structure": {"cell": {"a": 5.512, "b": 5.77, "c": 9.649, "beta": 124.21}, "sites": [["Na", "4e", 0.2673, 0.061, 0.7482], ["Ca", "2a", 0, 0, 0], ["Ni", "2d", 0.5, 0, 0.5], ["F", "4e", 0.1401, 0.0592, 0.2656], ["F", "4e", 0.2664, 0.6819, 0.0618], ["F", "4e", 0.3963, 0.2082, 0.0713]], "relaxed_in": "r²SCAN+U (U = 2.4 eV on Ni)", "before_relaxation": {"source": "a calculated one from the Alexandria database", "space_group": "P2_1/c", "cell": {"a": 5.599, "b": 5.824, "c": 9.796, "beta": 124.04}, "sites": [["Na", "4e", 0.2673, 0.0575, 0.7509], ["Ca", "2a", 0, 0, 0], ["Ni", "2d", 0.5, 0, 0.5], ["F", "4e", 0.1423, 0.0562, 0.2644], ["F", "4e", 0.2688, 0.6824, 0.062], ["F", "4e", 0.3918, 0.2076, 0.0675]]}}, "notes_on_the_results": {"notes": ["The lowest orders that were compared lie within 1 meV per magnetic atom of each other, so in this method the crystal would order only below about 10 K, if at all, unless other pairs of spins couple more strongly.", "Through its 8 F, Na shares faces with 1 Ca and 1 Ni, edges with 4 Na, 2 Ca and 2 Ni, and corners with 6 Na, 1 Ca and 1 Ni. Through its 6 F, Ca shares faces with 2 Na, edges with 4 Na, and corners with 2 Na and 6 Ni. Through its 6 F, Ni shares faces with 2 Na, edges with 4 Na, and corners with 2 Na and 6 Ca.", "The magnetic order is undecided, since the lowest states are too close to rank with confidence.", "Occupations of the d shells' natural orbitals, out of 1 for each spin, with U = 2.4 eV on Ni: Ni, majority 1.00 × 5 and minority 1.00 × 3, 0.10 × 2.", "The band gap is direct, at the zone-boundary point k = (0.5, 0.5, −0.5). Both edges of the gap belong to the minority spin. The conduction bands are as low at Γ, to within 0.01 eV. Here k is in the reciprocal axes of the conventional cell."]}, "run_times": {"relaxation_and_ground_state": ["The learned potential PET-OMat, first guess at the structure, which DFT may not use (20 atoms): 6 s on 4 vCPUs (AMD EPYC).", "r²SCAN+U single point, 5 runs (20 atoms): from 12 s (36 k-points, light settings) to 32 s (36 k-points, spin-polarised) on 4 vCPUs (Intel Xeon), summing to 1.9 min.", "r²SCAN+U single point, 9 runs (spin-polarised): from 10 s (20 atoms, 36 k-points, light settings) to 58 s (20 atoms, 150 k-points) on 16 vCPUs (Intel Xeon), summing to 3.5 min.", "r²SCAN+U relaxation (20 atoms, 36 k-points, spin-polarised, 5 steps): 12 s on 16 vCPUs (Intel Xeon).", "r²SCAN+U single point with band energies, 2 runs (20 atoms, 150 k-points, spin-polarised): 17 s (bands at 42 k-points) and 23 s (bands at 93 k-points) on 16 vCPUs (AMD EPYC).", "Together these used 77 vCPU-minutes."]}}